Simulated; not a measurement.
{"formula": "C11H8Fe2O8S3", "space_group": "P-1", "property": "Bader charges", "method": {"name": "r²SCAN+rVV10, with Bader's analysis of the density", "program": "our DFT code", "known_error": "In our tests on over 100 crystals, our DFT code's and VASP's mean charges of an element differed by 0.01 e in the median, and by about 0.3 e at most, in perchlorates, where our DFT code's match a calculation with all the electrons."}, "notes": ["Sites are numbered by element in the order of the structure's list, and are given only where an element's atoms differ by 0.05 e or more.", "A Bader charge is not an oxidation state: in a salt it's usually smaller, and in an alloy it also counts how the atoms share the space.", "Our own script averages the atoms' charges, and gives any maximum of the density on a bond between two like atoms of a non-metal or metalloid to those atoms.", "The remaining notes are on the crystal's structure and ground state.", "In a crystal of molecules, the gap in r²SCAN+rVV10 was typically 35 to 45% narrower than by G₀W₀ in our tests."], "values": {"mean_charges_e": {"Fe": 0.81, "H": 0.08, "C": 0.65, "O": -1.19, "S": 0.06}, "charges_of_unlike_sites_e": {"C1": 1.0, "C2": 1.01, "C3": 1.01, "C4": -0.18, "C5": 0.98, "C6": -0.71, "C7": 1.0, "C8": 0.42, "C9": 1.67, "C10": 1.02, "C11": -0.11, "O1": -1.18, "O2": -1.23, "O3": -1.2, "O4": -1.2, "O5": -1.21, "O6": -1.21, "O7": -1.14, "O8": -1.17, "S1": 0.26, "S2": 0.16, "S3": -0.23}, "mean_basin_volumes_Å3": {"Fe": 9.3, "H": 6.4, "C": 9.5, "O": 18.8, "S": 24.2}}, "structure": {"cell": {"a": 7.662, "b": 7.879, "c": 14.376, "alpha": 96.22, "beta": 103.34, "gamma": 104.95}, "sites": [["Fe", "2i", 0.2142, 0.1009, 0.2616], ["Fe", "2i", 0.2589, 0.8433, 0.1481], ["H", "2i", 0.1325, 0.6377, 0.4502], ["H", "2i", 0.124, 0.2844, 0.6547], ["H", "2i", 0.1851, 0.757, 0.5717], ["H", "2i", 0.2335, 0.4109, 0.5773], ["H", "2i", 0.342, 0.2629, 0.638], ["H", "2i", 0.3237, 0.8217, 0.865], ["H", "2i", 0.3708, 0.7381, 0.5193], ["H", "2i", 0.4916, 0.2829, 0.122], ["C", "2i", 0.0285, 1.0003, 0.7614], ["C", "2i", 0.0293, 0.6919, 0.1119], ["C", "2i", 0.1782, 0.2411, 0.174], ["C", "2i", 0.2289, 0.7501, 0.5048], ["C", "2i", 0.2239, 0.9484, 0.047], ["C", "2i", 0.2447, 0.926, 0.3472], ["C", "2i", 0.2725, 0.2799, 0.3587], ["C", "2i", 0.2573, 0.3531, 0.6429], ["C", "2i", 0.2753, 0.6073, 0.7496], ["C", "2i", 0.3895, 0.7112, 0.1045], ["C", "2i", 0.4056, 0.7593, 0.8274], ["O", "2i", 0.1174, 0.4082, 0.9087], ["O", "2i", 0.1144, 0.597, 0.7098], ["O", "2i", 0.1498, 0.3335, 0.1197], ["O", "2i", 0.1857, 0.071, 0.7761], ["O", "2i", 0.2046, 0.0181, 0.9806], ["O", "2i", 0.3125, 0.3983, 0.4213], ["O", "2i", 0.3647, 0.4918, 0.725], ["O", "2i", 0.4747, 0.6303, 0.0743], ["S", "2i", 0.2216, 0.9552, 0.4616], ["S", "2i", 0.2833, 0.7448, 0.2952], ["S", "2i", 0.487, 0.0769, 0.2402]], "relaxed_in": "r²SCAN+rVV10", "starting_structure": "a measured one from the Crystallography Open Database"}, "ground_state": {"method": "r²SCAN+rVV10", "program": "our DFT code", "energy_above_hull_meV_per_atom": 298, "magnetic_order": "none"}, "notes_on_the_results": {"notes": ["The remaining notes are on the crystal's structure and ground state.", "Its volume ends 10% smaller than in the measured structure from which it began. The calculation leaves out thermal and zero-point expansion."]}, "run_times": {"this_property": ["Our DFT code, r²SCAN+rVV10 single point with Bader charges (64 atoms, 64 k-points): 78 s on 16 vCPUs (Intel Xeon)."]}}